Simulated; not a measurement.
{"film": "amorphous Ga–Zn oxide (Ga:Zn = 1:5)", "defect": "an oxygen vacancy", "method": "Plane-wave PAW DFT in VASP 6.6.1, with the potentials In_d, Ga_d_GW, Zn, O and H, at 450 eV, in a periodic amorphous cell of about 72 metal atoms, made self-consistent at the one k-point (¼, ¼, ¼). Each run begins with a rough one in PBEsol, which in a charged cell gives a BRMIX warning, as it starts from neutral atoms. Every run is a single point at a structure that r²SCAN relaxed in our DFT code, in a cell that a learned potential had quenched. A defect's structure is a minimum from a search about one site. It needn't be the lowest there, nor its charge the stable one. The cell has one defect for about 100 O, and a uniform background cancels any charge. Its O are matched to the perfect film's by the least movement, which also names any vacant site, and a distance from the defect is from the nearest of that site and its H. r²SCAN and LAK are meta-GGAs, and HSE06 is a screened hybrid. A quadrupole coupling, as NMR sees it, is C_Q = eQV_zz/h, where V_zz is the largest principal value in size of the electric field gradient at the nucleus, with the atoms at rest and no spin. η is that tensor's asymmetry, from 0 to 1, and near 1 the sign of C_Q means little. Q is 2.85783 for ²H, −25.58 for ¹⁷O, 772 for ¹¹⁵In, 107 for ⁷¹Ga and 122 for ⁶⁷Zn, in mb (Pyykkö, Mol. Phys. 116, 1328, 2018), the last good to 8%. The cores are frozen, so their polarisation is left out. The atoms described are any H, any hydroxyl's O, the nearest metal to any H on metal and, where electrons are trapped, the nearby metal or pair of metals whose spheres gain most s electrons in r²SCAN. Beside an H, those must also match the metals that hold the electrons in our DFT code. If that leaves no O or no metal, the most changed one is added, which is that within 4 Å whose 1s level the defect moves most, up or down. In, Ga and Zn count as bonded to O within 2.65, 2.35 and 2.5 Å, and to H within 2.45, 2.2 and 2.25, and H to O within 1.3.", "film's_making": "The film is modelled by 7 cubic, periodic and stoichiometric cells of 150 atoms, with no surface and no hydrogen of their own. A learned potential cooled each from a melt, at 30 K/ps from 1,900 to 700 K, at no pressure. Most compositions were cooled more slowly, but those like this one then tend to crystallise. 1 more of this film's cells was dropped for beginning to crystallise. r²SCAN relaxed the cells to zero pressure, though a cube keeps a shear stress of about 1 GPa, and aged them: it put a vacancy (neutral, and +2) or a proton at each O, or a hydride beside each metal atom, relaxed, undid that and relaxed again, and kept any form that was over 0.04 eV lower with no O–O or metal–metal bond. A wider search can still find lower ones. A sputtered or ALD film isn't made so, and its structure may differ.", "known_errors": "Against PySCF's r²SCAN with all electrons in 11 small molecules, the gradients at In, Ga and Zn were on average 10 to 12% too small with the usual potentials, and 2 to 4% with semicore ones, which free the next s and p shells. With either they were about 4% too small at O, and 3% too large at H. In four cells of amorphous InGaZnO₄, semicore potentials raised In's by 10%, Ga's by 9% and Zn's by 4%. No value here is corrected for that. In five defects' cells with the usual potentials, a cutoff of 600 eV or four k-points moved an element's in r²SCAN by under 1% on average. No larger cell was tried, and no second code has repeated a film.", "lab_check": "Against seven measured couplings of Zn, Ga and O in crystalline oxides and hydroxides, r²SCAN's median miss was 20%, which misses our bar of 15%, LAK's 20% and HSE06's 18%. r²SCAN's were 20 to 26% too small at three Ga, 43% at the one Zn, and up to 17% too large at three O. With semicore potentials, which we tried afterwards, its median miss was 18%. We found none at In or H, or in a film.", "series": "Quadrupole couplings: oxygen vacancies in amorphous Ga–Zn oxide (Ga:Zn = 1:5)", "cell": {"name": "cell 7, site 131", "atoms_with_no_defect": "Ga12 Zn60 O78", "side_Å": 12.29, "film's_density_g/cm³": 5.27}, "charge": "+2", "metals_about_the_vacant_site_in_the_perfect_film": "Ga2Zn", "atoms_within_4_Å_of_the_defect_or_described_below,_by_their_numbers_in_this_cell,_xyz_in_Å": "the vacant site: 0.00 0.00 0.00; Ga 11: -1.70 -0.79 -0.20; Zn 51: 0.53 -0.69 2.02; O 82: -1.25 -1.52 1.38; O 138: 0.52 1.27 2.09; O 108: -1.21 -1.84 -1.55; O 103: -2.76 0.61 -0.65; O 83: 2.12 -1.83 -1.70; Zn 17: -1.27 2.01 2.33; O 122: 0.89 1.07 -3.06; O 125: 2.12 -1.83 1.86; O 145: -0.84 2.93 -1.64; Zn 65: 0.35 -2.62 -2.33; Zn 66: -2.07 1.62 -2.35; O 126: -2.75 0.74 2.17; Ga 10: 0.91 2.74 -2.19; Zn 69: 2.29 -0.28 -2.85; Zn 16: 2.49 -2.69 0.02; O 129: 1.97 3.01 -0.75; Zn 67: -2.05 -0.75 3.18; O 142: -0.16 -1.17 3.81", "about_this_form": ["The film doesn't go back once this defect is undone, so its changes include a lasting rearrangement."], "nuclei": [{"nucleus": "¹⁷O of atom 82", "is": "the most changed O within 4 Å", "neighbours_(and_how_many_O_each_metal_has)": "Ga at 1.80 Å (3 O), Zn at 2.06 Å (4 O), Zn at 2.11 Å (4 O), Zn at 2.16 Å (4 O)", "from_the_defect_Å": 2.41, "in_the_perfect_film": "Ga at 1.85 Å (4 O), Zn at 1.98 Å (4 O), Zn at 1.98 Å (4 O), Zn at 2.33 Å (5 O)", "moved_from_there_Å": 1.17, "in_the_perfect_film_in_r²SCAN": {"C_Q_MHz": -3.4, "η": 0.38}, "C_Q_MHz": {"r²SCAN": 4.82, "LAK": 4.65, "HSE06": 4.93}, "η": {"r²SCAN": 0.56, "LAK": 0.55, "HSE06": 0.57}}, {"nucleus": "⁷¹Ga of atom 11", "is": "the most changed metal within 4 Å", "neighbours": "O at 1.78, 1.80 and 1.81 Å; nearest metal Zn at 2.87 Å", "from_the_defect_Å": 1.88, "in_the_perfect_film": "O at 1.82, 1.85, 1.87 and 1.89 Å; nearest metal Zn at 2.96 Å", "moved_from_there_Å": 0.08, "in_the_perfect_film_in_r²SCAN": {"C_Q_MHz": 11.8, "η": 0.42}, "C_Q_MHz": {"r²SCAN": 60.7, "LAK": 60.9, "HSE06": 63.4}, "η": {"r²SCAN": 0.13, "LAK": 0.13, "HSE06": 0.14}}], "other_atoms_within_4_Å": {"columns": "the atom (and its neighbours), its distance from the defect in Å, C_Q in MHz in the perfect film in r²SCAN, the same here in r²SCAN, LAK and HSE06, and η here in r²SCAN", "rows": ["Zn 51 (4 O) 2.20 25.5 15.3 15.7 15.5 0.55", "O 138 (GaZn2, was GaZn3) 2.50 3.81 5.62 5.27 5.75 0.64", "O 108 (GaZn2) 2.69 4.38 5.24 5.02 5.37 0.86", "O 103 (GaZn3) 2.90 2.42 4.12 4.05 4.20 0.72", "O 83 (Zn4) 3.27 3.57 3.24 2.97 3.35 0.50", "Zn 17 (4 O) 3.33 -12.6 11.3 11.3 11.8 0.46", "O 122 (GaZn3) 3.36 -3.82 -3.64 -3.43 -3.79 0.48", "O 125 (GaZn3) 3.36 -2.97 2.47 2.20 2.61 0.71", "O 145 (Ga2Zn) 3.46 5.44 5.37 4.93 5.60 0.46", "Zn 65 (4 O) 3.52 -12.2 -6.4 -6.4 -6.5 0.81", "Zn 66 (4 O) 3.53 22.3 -21.9 -22.1 -22.8 0.95", "O 126 (Zn4) 3.57 4.07 5.04 4.84 5.18 0.52", "Ga 10 (4 O) 3.62 -9.8 18.5 18.4 19.3 0.45", "Zn 69 (4 O) 3.67 -11.5 19.5 20.0 20.1 0.83", "Zn 16 (4 O) 3.67 17.3 -20.2 -20.4 -21.0 0.55", "O 129 (GaZn2) 3.67 3.88 5.35 4.88 5.55 0.17", "Zn 67 (4 O) 3.85 -16.3 29.9 30.6 30.5 0.78", "O 142 (Zn4) 3.99 2.65 2.88 2.69 3.01 0.48"]}, "run_times": ["r²SCAN ground state, with core levels and field gradients, in VASP, 2 runs (149 to 150 atoms): 439 to 501 s each on 16 vCPUs (Intel Xeon).", "LAK ground state, with core levels and field gradients, in VASP (149 atoms): 389 s on 16 vCPUs (AMD EPYC).", "HSE06 ground state, with core levels and field gradients, in VASP (149 atoms): 1,879 s on 16 vCPUs (AMD EPYC)."]}